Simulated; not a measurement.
{"formula": "CsLaVSe4", "space_group": "P2_1/m", "property": "relaxed structure and formation energy", "method": {"name": "r²SCAN+rVV10", "program": "dft"}, "notes": ["A learned potential took the relaxation's first steps, and DFT finished it. No distortion of lower symmetry was looked for, except any that an order of spins or orbitals brings, so the crystal may be unstable against one.", "The hull is built from a list of measured and predicted phases of these elements, in the same method. Most of those were relaxed by a learned potential and then loosely by DFT, which in a few left the potential's cell as it was.", "In our tests the cohesive energies of 22 transition metals missed by 0.4 eV per atom on average, and a compound carries its elements' errors in proportion.", "A label such as Se1 counts that element's sites, in the structure's order.", "Our list of phases has no other structure of this formula, so none was compared.", "r²SCAN+rVV10 can choose the wrong magnetic order, or give one to a crystal that really has none."], "caution": "Some of these results are doubtful; see the notes after them.", "values": {"formation_energy_eV_per_atom": -1.541, "energy_above_hull_meV_per_atom": 62, "cohesive_energy_eV_per_atom": 4.5, "band_gap_eV": 0.24, "gap_is_direct": false, "least_direct_gap_eV": 0.32, "density_g_per_cm3": 4.76, "volume_Å3_per_atom": 31.82, "magnetic_order": "ferromagnetic", "kind_of_order_is_decided_in_this_method": false, "net_moment_μB_per_formula_unit": 1.0, "dimensions_of_bonding": 3, "is_polar": false, "nearest_neighbours_Å": {"V–Se": 2.29, "La–Se": 3.04, "Cs–Se": 3.57}, "neighbours": {"Cs": "9 Se (8 at 3.57 to 3.77 and 1 at 4.42 Å) and 3 V (1 at 4.15 and 2 at 4.43 Å) [2 more Se at 5.08 Å]", "La": "8 Se (6 at 3.04 to 3.10 and 2 at 3.71 Å) and 2 V at 3.63 and 3.66 Å [1 more Se at 4.14 Å]", "V": "4 Se (1 at 2.29, 1 at 2.30 and 2 at 2.35 Å) and 2 La at 3.63 and 3.66 Å [VSe₄ tetrahedron, angles 98 to 116°]", "Se1": "1 V at 2.30 Å, 3 La (1 at 3.09 and 2 at 3.71 Å) and 1 Cs at 3.57 Å", "Se2": "1 V at 2.29 Å, 1 La at 3.10 Å and 4 Cs (2 at 3.71, 1 at 3.72 and 1 at 4.42 Å)", "Se3": "1 V at 2.35 Å, 2 La at 3.04 and 3.06 Å and 2 Cs at 3.72 and 3.77 Å"}, "lowest_mixture_of_other_formulas": [{"formula": "Cs3VSe4", "space_group": "Pnma", "share_of_atoms": 0.381, "formation_energy_eV_per_atom": -1.328, "structure_is_from": "Alexandria"}, {"formula": "La10Se19", "space_group": "P4_2/n", "share_of_atoms": 0.288, "formation_energy_eV_per_atom": -2.102, "structure_is_from": "the Materials Project"}, {"formula": "V3Se4", "space_group": "C2/m", "share_of_atoms": 0.222, "formation_energy_eV_per_atom": -1.055, "structure_is_from": "the Materials Project"}, {"formula": "La2Se3", "space_group": "Pnma", "share_of_atoms": 0.109, "formation_energy_eV_per_atom": -2.356, "structure_is_by_analogy": true}], "energy_above_that_mixture_meV_per_atom": 62}, "structure": {"cell": {"a": 6.906, "b": 7.01, "c": 9.729, "beta": 108.94}, "sites": [["Cs", "2e", 0.2404, 0.25, 0.4391], ["La", "2e", 0.2765, 0.25, 0.9561], ["V", "2e", 0.7202, 0.25, 0.8287], ["Se", "2e", 0.9085, 0.25, 0.0715], ["Se", "2e", 0.9066, 0.25, 0.6718], ["Se", "4f", 0.4846, 0.503, 0.7886]], "relaxed_in": "r²SCAN+rVV10", "before_relaxation": {"source": "a calculated one from the Alexandria database", "space_group": "P2_1/m", "cell": {"a": 6.997, "b": 7.024, "c": 9.974, "beta": 108.13}, "sites": [["Cs", "2e", 0.2302, 0.25, 0.4368], ["La", "2e", 0.2708, 0.25, 0.9552], ["V", "2e", 0.7169, 0.25, 0.8305], ["Se", "2e", 0.9074, 0.25, 0.0676], ["Se", "2e", 0.9158, 0.25, 0.6819], ["Se", "4f", 0.489, 0.5054, 0.7936]]}}, "notes_on_the_results": {"notes": ["Through its 8 Se, La shares edges with 4 La and 4 V, and corners with 2 La. Through its 4 Se, V shares edges with 4 La. That count leaves out Cs.", "The formation energy is relative to bcc Cs, double hcp La, bcc V and trigonal Se.", "The magnetic order is undecided, since the lowest states are too close to rank with confidence.", "The gap depends on the order: in r²SCAN+rVV10 and on the same k-points, another state, with opposed spins and no net moment, has a gap that is 0.09 eV wider.", "The band gap is indirect, from a point near k = (0.5, 0.33, 0) to a point near k = (0.01, 0.43, 0.44). Both edges of the gap belong to the majority spin. The least direct gap within one spin lies at a point near k = (0.43, 0.3, 0.11). Here k is in the reciprocal axes of the conventional cell.", "Calculated moments can open a gap as narrow as this crystal's in one that is really a metal, as r²SCAN's do in TaSe₂, though a real gap may also be wider."], "on_the_method": {"known_error": "On compounds with a large volume per atom in our tests, it missed measured formation enthalpies by 0.06 eV per atom and volumes by 1.7% on average. Its competing phases and elements may have used any of our builds. Put on one zero, their energies agreed within 0.13 meV per atom in nine of ten, but about one magnetic run in fifty ended in another state."}}, "run_times": {"relaxation_and_ground_state": ["The learned potential PET-OMat, first guess at the structure, which DFT may not use (14 atoms): 9 s on 4 vCPUs (AMD EPYC).", "r²SCAN+rVV10 single point, 2 runs (14 atoms): 16 s (30 k-points, light settings) and 39 s (24 k-points, spin-polarised) on 4 vCPUs (Intel Xeon).", "r²SCAN+rVV10 single point, 20 runs (spin-polarised): from 4 s (14 atoms, 36 k-points, light settings) to 3.2 min (28 atoms, 48 k-points) on 16 vCPUs, summing to 9.5 min.", "r²SCAN+rVV10 relaxation (14 atoms, 48 k-points, spin-polarised, 7 steps): 17 s on 16 vCPUs (AMD EPYC).", "r²SCAN+rVV10 single point with band energies, 3 runs (14 atoms, 96 k-points, spin-polarised): from 23 s (bands at 50 k-points) to 63 s (bands at 105 k-points) on 16 vCPUs, summing to 2.0 min.", "Together these used 3.2 vCPU-hours."]}}